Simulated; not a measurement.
{"formula": "La3ScMg2", "space_group": "P4/mmm", "property": "plasma frequency and Fermi velocity", "method": {"name": "r²SCAN", "program": "The DFT code and BoltzTraP2 26.3.1", "known_error": "In our tests on 28 metals, its plasma frequencies missed the measured ones by 13% in the median and were mostly too high, most of all in the magnets Fe and FeSn, at 1.7 and 2.6 times the measured."}, "notes": ["BoltzTraP2 interpolated the bands from 702 irreducible k-points. The sums over the Fermi surface are at 300 K, without spin–orbit coupling. The plasma frequency is Drude's, unscreened. All electrons are taken to have one mean free path λ, which isn't calculated. Correlations that make electrons heavier are left out.", "These are the figures of the magnetic order that is given, and can change much with that order."], "caution": "The crystal's structure or ground state is in some doubt; see the notes after the results.", "structure": {"cell": {"a": 3.951, "c": 12.124}, "sites": [["La", "1a", 0, 0, 0], ["La", "2g", 0, 0, 0.3313], ["Sc", "1d", 0.5, 0.5, 0.5], ["Mg", "2h", 0.5, 0.5, 0.1685]], "relaxed_in": "r²SCAN", "starting_structure": "a calculated one from the Alexandria database"}, "values": {"plasma_frequency_eV": 2.9, "rms_fermi_velocity_1e5_m_per_s": 2.85, "resistivity_times_mean_free_path_1e-16_ohm_m2": 18.6, "lowest_plasma_frequency_eV": 2.39, "highest_plasma_frequency_eV": 3.13, "resistivity_times_mean_free_path_along_best_axis_1e-16_ohm_m2": 15.8, "resistivity_times_mean_free_path_along_worst_axis_1e-16_ohm_m2": 28.2, "spin_polarisation_of_current_percent": 9}, "ground_state": {"method": "r²SCAN", "program": "dft", "energy_above_hull_meV_per_atom": 46, "magnetic_order": "ferrimagnetic", "kind_of_order_is_decided_in_this_method": false}, "notes_on_the_results": {"notes": ["The plasma frequency is 3.13 eV in the ab plane and 2.39 along c, with a root mean square of 2.90.", "The resistivity times λ is 15.8 × 10⁻¹⁶ Ω m² in the ab plane and 28.2 along c, with a harmonic mean of 18.6.", "The mean plasma frequency is 2.15 eV for the majority spin and 1.95 eV for the minority spin, which add in squares. In these sums the two spins have 0.78 and 0.47 states per eV and atom, with root-mean-square velocities of 2.66 and 3.14 × 10⁵ m/s. With one relaxation time, the current's spin polarisation is 9%, in favour of the majority spin.", "The remaining notes are on the crystal's structure and ground state.", "The magnetic order is undecided, since the lowest states are too close to rank with confidence. DFT often gives a metal weak moments that the real one lacks, so this one's may not be real."]}, "run_times": {"this_property": ["r²SCAN single point with band energies, 7 runs (6 atoms, 486 k-points, spin-polarised): from 19 s (bands at 126 k-points) to 44 s (bands at 702 k-points) on 16 vCPUs (AMD EPYC), summing to 3.4 min.", "BoltzTraP2, band interpolation and Boltzmann transport, 4 runs (6 atoms, 13 bands): from 4 s (56 irreducible k-points) to 10 s (702 irreducible k-points) on 4 vCPUs (AMD EPYC), summing to 27 s.", "Together these used 56 vCPU-minutes."]}}